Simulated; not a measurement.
{"formula": "NaLi3MnN3", "space_group": "R-3", "property": "relaxed structure and formation energy", "method": {"name": "r²SCAN", "program": "dft", "known_error": "On magnetic metals in our tests, it missed measured formation enthalpies by 0.08 eV per atom and volumes by 2% on average. Its competing phases and elements may have used any of our builds. Put on one zero, their energies agreed within 0.13 meV per atom in nine of ten, but about one magnetic run in fifty ended in another state."}, "notes": ["A learned potential took the relaxation's first steps, and DFT finished it. No distortion of lower symmetry was looked for, except any that an order of spins or orbitals brings, so the crystal may be unstable against one.", "The hull is built from a list of measured and predicted phases of these elements, in the same method. Most of those were relaxed by a learned potential and then loosely by DFT, which in a few left the potential's cell as it was.", "In our tests the cohesive energies of 22 transition metals missed by 0.4 eV per atom on average, and a compound carries its elements' errors in proportion.", "The states at the Fermi level are averaged over about 0.1 eV.", "The formation energy is relative to bcc Na, bcc Li, antiferromagnetic δ-Mn (lower in r²SCAN than its usual form) and N₂ molecules.", "Our list of phases has no other structure of this formula, so none was compared.", "One of its competing phases is an azide, and r²SCAN makes azides too stable beside N₂. In our tests without dispersion, 11 metal azides all came out below their measured formation enthalpies (Gray and Waddington, 1956, Proc. R. Soc. Lond. A 235, 106), by 0.5 to 1.1 eV for each N₃ group. So an azide can seem stable though the real one would release energy by giving off N₂.", "r²SCAN can give a metal moments that are too large, or that the real one lacks, and can choose the wrong order."], "caution": "Some of these results are doubtful; see the notes after them.", "values": {"formation_energy_eV_per_atom": -0.531, "energy_above_hull_meV_per_atom": 35, "cohesive_energy_eV_per_atom": 3.46, "band_gap_eV": 0.0, "states_at_fermi_level_per_eV_per_atom": 0.32, "unenhanced_sommerfeld_coefficient_mJ_per_K2_per_mol_of_atoms": 0.75, "density_g_per_cm3": 2.7, "volume_Å3_per_atom": 10.81, "magnetic_order": "ferromagnetic", "kind_of_order_is_decided_in_this_method": true, "net_moment_μB_per_formula_unit": 1.0, "dimensions_of_bonding": 3, "is_polar": false, "nearest_neighbours_Å": {"Mn–N": 1.69, "Li–N": 1.98, "Na–N": 2.57}, "neighbours": {"Na": "6 N (3 at 2.57 and 3 at 2.75 Å) [NaN₆ octahedron, angles 83 to 103°]", "Li": "4 N at 1.98 to 2.16 Å [LiN₄, with angles of 85 to 129°]", "Mn": "3 N at 1.69 Å and 1 Mn at 2.41 Å [MnN₃, with angles of 112°]", "N": "1 Mn at 1.69 Å, 4 Li at 1.98 to 2.16 Å and 2 Na at 2.57 and 2.75 Å"}, "shortest_distances_of_other_pairs_Å": {"Li–Li": 2.42, "Li–Mn": 2.47, "Na–Li": 2.89, "Na–Na": 3.3, "Na–Mn": 3.48}, "lowest_mixture_of_other_formulas": [{"formula": "Li7MnN4", "space_group": "P-43n", "share_of_atoms": 0.577, "formation_energy_eV_per_atom": -0.674}, {"formula": "Na2MnN2", "space_group": "Ibam", "share_of_atoms": 0.288, "formation_energy_eV_per_atom": -0.383, "structure_is_from": "Alexandria"}, {"formula": "Li2MnN2", "space_group": "P-3m1", "share_of_atoms": 0.096, "formation_energy_eV_per_atom": -0.636, "structure_is_from": "the Materials Project"}, {"formula": "NaN3", "space_group": "C2/m", "share_of_atoms": 0.038, "formation_energy_eV_per_atom": -0.13, "structure_is_from": "the Materials Project"}], "energy_above_that_mixture_meV_per_atom": 35}, "structure": {"cell": {"a": 5.706, "c": 18.399}, "sites": [["Na", "6c", 0, 0, 0.1618], ["Li", "18f", 0.0219, 0.3982, 0.3751], ["Mn", "6c", 0, 0, 0.4346], ["N", "18f", 0.0103, 0.2886, 0.5913]], "relaxed_in": "r²SCAN", "before_relaxation": {"source": "a calculated one, made by putting other elements into a structure from the Materials Project or the Crystallography Open Database and relaxing it with the learned potential PET-OMat", "space_group": "R-3", "cell": {"a": 5.751, "c": 18.573}, "sites": [["Na", "6c", 0, 0, 0.1613], ["Li", "18f", 0.0226, 0.3988, 0.375], ["Mn", "6c", 0, 0, 0.4337], ["N", "18f", 0.0096, 0.2896, 0.5914]]}}, "notes_on_the_results": {"notes": ["Through its 6 N, Na shares edges with 3 Na and 6 Li, and corners with 12 Li and 6 Mn. Through its 4 N, Li shares edges with 2 Na, 3 Li and 1 Mn, and corners with 4 Na, 6 Li (Li–N–Li 91 to 135°) and 2 Mn. Through its 3 N, Mn shares edges with 3 Li, and corners with 6 Na and 6 Li.", "Without a U, r²SCAN may turn an insulating nitride with moments into a metal: in our tests HSE06 opened a gap of over 0.3 eV in 12 of 40 such metals."]}, "run_times": {"relaxation_and_ground_state": ["The learned potential PET-OMat, first guess at the structure, which DFT may not use (16 atoms): 9 s on 4 vCPUs (AMD EPYC).", "r²SCAN single point, 2 runs (16 atoms): 9 s (4×4×4 k-mesh, spin-polarised) and 13 s (200 k-points, light settings) on 4 vCPUs (AMD EPYC).", "r²SCAN single point, 18 runs (spin-polarised): from 4 s (16 atoms, 200 k-points, light settings) to 22 s (32 atoms, 140 k-points) on 16 vCPUs (AMD EPYC), summing to 3.6 min.", "r²SCAN relaxation, 2 runs (spin-polarised): 17 s (16 atoms, 245 k-points, 6 steps) and 66 s (32 atoms, 128 k-points, 10 steps) on 16 vCPUs.", "r²SCAN single point with band energies, 3 runs (16 atoms, 675 k-points, spin-polarised): from 12 s (bands at 15 k-points) to 26 s (bands at 266 k-points) on 16 vCPUs (AMD EPYC), summing to 53 s.", "Together these used 96 vCPU-minutes."]}}